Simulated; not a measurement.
{"step": "TiCpCl2* → TiCl2* + (Cp)*", "abbreviations": {"Cp": "cyclopentadienyl, C5H5"}, "face": "TiN(100)", "about": "Part of a network of reactions for the thermal atomic layer deposition of TiN on itself. The slab was cut from the crystal at rev-vdW-DF2's lattice (a = 4.230 Å), and is 6.4 Å thick, with its lowest 50% of atoms held and N and Ti outermost. In rev-vdW-DF2 it had the lowest surface energy of 6 endings with the film's own formula, of 6 low-index faces that aren't polar, each in its smallest cell. In rev-vdW-DF2's tests of this slab with Cl, CO and an adatom, a finer k-mesh than the energies' moved an energy of adsorption by up to 0.03 eV (1.4%), a wider cell (where the site was the same) by 0.010 eV (0.5%), and more held layers by 0.12 eV (6.2%), where the percentages are of those energies' mean size. Its low work function can bring the program's warning of density in the vacuum, but 7.5 Å more vacuum moved the energies of NH₃, NH₂ and Br by under 0.001 eV (0.1% of their binding). Vibrations are taken on a rigid slab, so by the reduced mass the stretch of a bond to one of its N, other than H's, can be a quarter or more too low.", "method": "Plane-wave PAW DFT in our DFT code. rev-vdW-DF2 made the structures and vibrations, from starts that learned potentials proposed, and r²SCAN+rVV10, optB88-vdW and RPBE are single points on those structures. optB88-vdW is close kin to rev-vdW-DF2, so their agreement shows little, and RPBE has no dispersion, so it binds large fragments too weakly. A star marks what is adsorbed. Each fragment is alone in its cell on a clean face, where a film that grows is crowded and rough. Energies are electronic, with no zero-point energy unless they say so. The slab is Ti48N48, with its lowest 48 atoms held, in a cell of 1.07 nm² by 25 Å, with a dipole correction. Its k-mesh is 2×2 shifted for structures and 3×3 for energies, which are extrapolated from a Gaussian smearing of 0.2 eV. Each energy had a search for lower electronic states. rev-vdW-DF2's also tested for a magnet, and the other methods have spin only where it found one. Wavenumbers are with the slab held still, so by the reduced mass the stretch of a bond to one of its atoms is too low, by up to about half where that atom is much the lighter. Reactants and products are each at their lowest found, and apart, from runs that aren't among those timed here. Atoms count as bonded within 1.22 times the sum of their covalent radii plus 0.1 Å, and hollows of different stacking aren't told apart.", "search": "The learned potential PET-MAD began 64 scans, and refined the lowest, which it also tried at 24 other places. Another learned potential climbed from 32 copies of the lowest tops. DFT tried 1 of the lowest paths, and a lower one may exist. Moves between sites and conformers are taken to be faster than the step. One calculator jumped between all these structures, which is the likely cause of any warning on its trajectory's energy.", "known_errors": ["Against 15 barriers of small molecules on Ru, Rh, Ir and NiAl, derived from measurements (three are those of functionals that match molecular beams, one of them RPBE), the mean absolute error was 0.41 eV (46% of the mean size) in rev-vdW-DF2, 0.50 (55%) in r²SCAN+rVV10, 0.35 (39%) in optB88-vdW and 0.16 (18%) in RPBE. On average rev-vdW-DF2 put the 7 from the gas 0.56 eV (77%) too low, the 5 splittings on the surface 0.29 eV (31%) too low and the 3 recombinations 0.28 eV (22%) too high. In rev-vdW-DF2, 29 differences between them of over 0.2 eV (0.87 on average) were 58% off, and 86% had the right sign. So rev-vdW-DF2 missed our pass mark (0.2 eV and 25%, with differences under 50% off and 85% right in sign). RPBE met it. Trends between faces are barely tested. No measured case had a halogen, a precursor or a large ligand, or was on Mo or a silicide.", "In all 26 whole reactions that were checked against tabulated enthalpies (of metal halides, carbonyls and RuO₄), all four methods put the way from the gaseous precursor to the film too far uphill, by a mean 1.6 to 1.9 eV a molecule (47% to 57% of the mean size). Their spread doesn't show this error, and how it's shared among the steps is unknown.", "A random 162 steps were searched again on PET-MAD alone, about three times as hard and from another seed. In rev-vdW-DF2 its top was over 0.1 eV lower (about 14% of a typical barrier) in 24, and that much higher in 11. Only 10 of the lower ones were converged saddles that lead to the products, and those were at most 0.5 eV lower.", "As a test of the program alone, VASP made r²SCAN+rVV10 single points on the same structures for 1099 steps of smaller fragments without spin. Its barriers differed from our DFT code's by a mean 0.004 eV (0.6% of their mean size), and by at most 0.03."], "outcome": "The top is a saddle that was converged on DFT's forces, with a negative curvature along its mode. DFT relaxations from its two sides gave the structures before and after it. Those could stop at 0.05 eV/Å, so either may be a shelf and no true minimum. It's the highest point of a path of several stages, not all of which DFT followed.", "top_above_the_reactants_eV": {"rev-vdW-DF2": 1.23, "r²SCAN+rVV10": 1.17, "optB88-vdW": 1.14, "RPBE": 1.42, "range": "0.28 eV, 23% of their mean size (0.09 eV without RPBE)"}, "reaction_energy_eV": {"rev-vdW-DF2": 1.06, "r²SCAN+rVV10": 1.0, "optB88-vdW": 0.97, "RPBE": 1.12, "range": "0.15 eV, 14% of their mean size (0.09 eV without RPBE)", "signs": "agree"}, "rates": {"about": "By transition-state theory, at kT/h over the highest in free energy of the top and the two sides, with no tunnelling, diffusion or count of equivalent paths. Where two fragments meet, a constant is per site, and is to be multiplied by both coverages. The adsorbate's atoms vibrate harmonically on a rigid slab, with imaginary modes and those under 50 cm⁻¹ raised to that, which understates the entropy of what is loosely bound.", "°C": [200, 300, 400], "forward": {"rev-vdW-DF2_zero_point_change_to_the_top_eV": -0.08, "rev-vdW-DF2_prefactor_over_the_top_at_300_°C_per_s": "2.3e+13", "log10_rate_constant_per_s": {"rev-vdW-DF2": [1.0, 3.3, 4.8], "r²SCAN+rVV10": [1.7, 3.8, 5.3], "optB88-vdW": [2.0, 4.1, 5.5], "RPBE": [-1.0, 1.6, 3.4], "range": [3.0, 2.5, 2.1], "range_without_RPBE": [1.0, 0.8, 0.7]}}, "backward": {"rev-vdW-DF2_zero_point_change_to_the_top_eV": -0.02, "rev-vdW-DF2_prefactor_over_the_top_at_300_°C_per_s": "2.1e+12", "log10_rate_constant_per_s": {"rev-vdW-DF2": [10.7, 11.0, 11.2], "r²SCAN+rVV10": [10.7, 11.0, 11.2], "optB88-vdW": [10.7, 11.0, 11.2], "RPBE": [9.3, 9.8, 10.2], "range": [1.4, 1.2, 1.0], "range_without_RPBE": [0.0, 0.0, 0.0]}}}, "in_rev-vdW-DF2": {"apart": {"TiCpCl2*": "Ti to 1 N and 4 Ti; Cl to 1 Ti (×2)", "TiCl2*": "Ti to 1 N and 4 Ti; Cl to 1 Ti (×2)", "(Cp)*": "C to 1 Ti"}, "along_the_path": {"before": {"eV_against_the_top_on_the_structures_mesh": -0.18, "parting_Ti1–C4_Å": 2.36, "bonded": "Ti to 1 N and 4 Ti; C to 1 Ti; Cl to 1 Ti (×2)"}, "top": {"eV_against_the_top_on_the_structures_mesh": 0.0, "parting_Ti1–C4_Å": 3.11, "bonded": "Ti to 1 N and 4 Ti; C to 1 Ti; Cl to 1 Ti (×2)"}, "after": {"eV_against_the_top_on_the_structures_mesh": -0.12, "parting_Ti1–C4_Å": 3.79, "bonded": "Ti to 1 N and 4 Ti; C to 1 Ti; Cl to 1 Ti (×2)"}}, "at_the_top": {"bonds_to_the_slab_Å": {"Ti1–N(s)": [1.89], "Ti1–Ti(s)": [2.91, 2.96, 2.96, 3.01], "C4–Ti(s)": [2.65], "Cl12–Ti(s)": [2.63], "Cl13–Ti(s)": [2.63]}, "own_bonds_Å": {"C2–C4": 1.44, "C4–C6": 1.44, "C6–C8": 1.41, "C2–C10": 1.41, "C8–C10": 1.42, "Ti1–Cl12": 2.31, "Ti1–Cl13": 2.31}, "bader_charge_e": -0.62, "bader_charges_e": {"Ti1": 1.32, "C2": -0.13, "C4": -0.19, "C6": -0.14, "C8": -0.11, "C10": -0.1, "Cl12": -0.68, "Cl13": -0.68}, "work_function_eV": {"clean": 3.17, "with_it": 3.96}, "d_band_centre_of_the_bonded_atoms_when_clean_eV": 0.79, "moment_of_the_cell_μB": 0.49, "largest_move_of_a_slab_atom_Å": 0.16, "wavenumbers_cm-1": "108i 43 67 69 89 100 103 144 149 168 213 222 244 347 400 585 588 659 704 728 786 808 841 856 959 986 1030 1045 1101 1221 1311 1346 1397 1411 2996 3087 3099 3107 3124", "structure_Å": "Ti1 0.00 0.00 1.91; C2 -3.54 -1.89 2.54; H3 -2.95 -2.79 2.70; C4 -3.00 -0.56 2.51; H5 -2.06 -0.30 3.00; C6 -4.12 0.35 2.52; H7 -4.04 1.42 2.68; C8 -5.30 -0.42 2.54; H9 -6.32 -0.02 2.62; C10 -4.94 -1.80 2.56; H11 -5.64 -2.63 2.65; Cl12 0.40 -2.18 2.57; Cl13 -0.46 2.17 2.57; Ti(s) -2.26 -0.46 -0.03; Ti(s) -0.52 2.14 -0.06; Ti(s) 2.07 0.41 -0.09; Ti(s) 0.34 -2.18 -0.06; N(s) -0.09 -0.02 0.02"}}, "run_times": ["a search for a fragment's poses with the learned potential PET-MAD (109 atoms): 496 s on 16 vCPUs (Intel Xeon).", "a search for a step's saddles with the learned potential PET-MAD (109 atoms): 6,139 s on 16 vCPUs (Intel Xeon).", "rev-vdW-DF2 search for a saddle and its ends in our DFT code, with the learned potential PET-MAD choosing the steps, 2 runs (109 atoms): 474 to 7,306 s each on 16 vCPUs (AMD EPYC, Intel Xeon).", "rev-vdW-DF2 relaxation of a slab in our DFT code (96 atoms): 72 s on 16 vCPUs (Intel Xeon).", "rev-vdW-DF2 single point on a slab in our DFT code, with a search for lower electronic states, 2 runs (96 atoms): 53 to 339 s each on 16 vCPUs (AMD EPYC, Intel Xeon).", "r²SCAN+rVV10 single point on a slab in our DFT code, with a search for lower electronic states (96 atoms): 141 s on 16 vCPUs (AMD EPYC).", "optB88-vdW single point on a slab in our DFT code, with a search for lower electronic states (96 atoms): 53 s on 16 vCPUs (AMD EPYC).", "RPBE single point on a slab in our DFT code, with a search for lower electronic states (96 atoms): 125 s on 16 vCPUs (Intel Xeon).", "searches for saddles and their ends with a learned potential, and not DFT (109 atoms): 9 s on one shared H100.", "rev-vdW-DF2 single point on a slab in our DFT code, with a search for lower electronic states (109 atoms): 280 s on 32 vCPUs (AMD EPYC).", "r²SCAN+rVV10 single point on a slab in our DFT code, with a search for lower electronic states (109 atoms): 649 s on 32 vCPUs (Intel Xeon).", "optB88-vdW single point on a slab in our DFT code, with a search for lower electronic states (109 atoms): 681 s on 32 vCPUs (AMD EPYC).", "RPBE single point on a slab in our DFT code, with a search for lower electronic states (109 atoms): 191 s on 32 vCPUs (AMD EPYC).", "rev-vdW-DF2 force constants of an adsorbate by finite differences in our DFT code, 3 runs (109 atoms): 1,051 to 1,721 s each on 16 vCPUs (AMD EPYC, Intel Xeon)."]}